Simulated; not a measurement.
{"formula": "Cs3Li2PuCl9", "space_group": "P-3m1", "property": "magnetic ordering temperature, exchange couplings and magnons", "method": {"name": "r²SCAN+U (U = 1 eV on Pu) fit to collinear orders' energies, with a classical Monte Carlo", "program": "The DFT code and UppASD 6.0.2", "known_error": "Our tests had too few crystals with such spins to give its error."}, "notes": ["These values belong to the calculated collinear order, which may well not be the real one, and another order would have others.", "The couplings are from the energies of collinear orders, with the relaxed crystal held. 6 runs were made, in cells of up to 30 atoms. The k-meshes have 9 to 12 points.", "The Curie–Weiss temperature is much rougher than an ordering temperature, and can have the wrong sign where couplings compete.", "With the same couplings, quantum spins S would have mean-field and Curie–Weiss temperatures (S + 1)/S times as large as these classical ones.", "With a U the couplings and magnons may still be too strong. Classical spins order too low, which can hide that in the temperature.", "The remaining notes are on the crystal's structure and ground state.", "r²SCAN+U can choose the wrong magnetic order, or give one to a crystal that really has none."], "caution": "Some of these results are doubtful; see the notes after them.", "structure": {"cell": {"a": 7.418, "c": 9.411}, "sites": [["Cs", "1a", 0, 0, 0], ["Cs", "2d", "1/3", "2/3", 0.3044], ["Li", "2d", "1/3", "2/3", 0.9029], ["Pu", "1b", 0, 0, 0.5], ["Cl", "3e", 0.5, 0, 0], ["Cl", "6i", 0.1638, 0.8362, 0.6627]], "relaxed_in": "r²SCAN+U (U = 1 eV on Pu)", "starting_structure": "a calculated one from the Alexandria database"}, "values": {"curie_temperature_K": null}, "ground_state": {"method": "r²SCAN+U", "program": "dft", "energy_above_hull_meV_per_atom": 15, "magnetic_order": "ferromagnetic", "kind_of_order_is_decided_in_this_method": false}, "notes_on_the_results": {"notes": ["Because of the f moments of Pu, none of the figures below is given as a value.", "They are fitted to E = −Σ J e·e over pairs of unit vectors, so a positive J favours parallel spins. There are 2 couplings, out to 9.4 Å, which take in those of longer bonds. Of the couplings, 1 is too small to tell from none, and taken as none. The fit misses the energies by 0.02 meV per spin, where those energies span 0.30 meV per spin. The spins are Pu 4.0 μB, by the orders' net moments. Spin–orbit coupling is left out, and the functional describes the f moments of Pu badly, so what follows may be far from the truth. One of the orders lies 0.29 meV per spin below the calculated order.", "The chief couplings in meV, each with the first atom's number of such neighbours: Pu–Pu −0.07 (6 at 7.42 Å).", "All of one atom's couplings add up to: Pu −0.43 meV.", "Cooled in UppASD, the model ends in a spiral or canted state, 0.32 meV per spin below this order. In that state the Pu–Pu pairs at 7.42 Å that are parallel in this order have a mean cosine of −0.50.", "In a classical Monte Carlo (UppASD) the cooled state orders at 0.26 K, against 0.84 K in mean field. That state isn't the collinear order that was calculated. In one direction its order has next to no stiffness, since its layers or chains are hardly coupled or since couplings cancel, and a lone layer or chain of such spins never quite orders. So the Monte Carlo's figure is only an estimate: the temperature at which the order spreads across the finite sample that was simulated, or across one of its layers. Whether and where the real crystal orders would depend on its anisotropy and on quantum fluctuations, which are left out. The Curie–Weiss temperature is −1.7 K for these classical spins.", "The remaining notes are on the crystal's structure and ground state.", "The ground state's moments on plutonium are the spins alone, without the orbital moments that spin–orbit coupling brings. The real moments on plutonium, and their order, may be quite different, or they may vanish.", "The magnetic order is undecided, since the lowest states are too close to rank with confidence. The spins lie 7.4 Å or more apart and hardly couple, so they would be paramagnetic at all but the lowest temperatures."]}, "run_times": {"this_property": ["r²SCAN+U single point, 4 runs (30 atoms, 12 k-points, spin-polarised): 31 to 53 s each on 16 vCPUs (Intel Xeon), summing to 2.6 min.", "r²SCAN+U single point, 2 runs (30 atoms, 9 k-points, spin-polarised): 57 to 78 s each on 4 vCPUs (Intel Xeon).", "UppASD, classical Heisenberg Monte Carlo temperature scan with the model's ground state (1 spin and 3 couplings per cell, supercells of some thousands of spins): 44 s on 16 vCPUs (AMD EPYC).", "Together these used 63 vCPU-minutes."]}}